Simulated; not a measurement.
{"formula": "Sc2Pt2Al3Si", "space_group": "Cm", "property": "Bader charges", "method": {"name": "r²SCAN, with Bader's analysis of the density", "program": "our DFT code", "known_error": "In our tests on over 100 crystals, our DFT code's and VASP's mean charges of an element differed by 0.01 e in the median, and by about 0.3 e at most, in perchlorates, where our DFT code's match a calculation with all the electrons."}, "notes": ["Sites are numbered by element in the order of the structure's list, and are given only where an element's atoms differ by 0.05 e or more.", "A Bader charge is not an oxidation state: in a salt it's usually smaller, and in an alloy it also counts how the atoms share the space.", "Our own script averages the atoms' charges, and gives any maximum of the density on a bond between two like atoms of a non-metal or metalloid to those atoms.", "Electrons between the atoms, as in an electride, count as an atom's unless the density has a maximum there.", "The values leave out spin–orbit coupling."], "values": {"mean_charges_e": {"Sc": 1.58, "Pt": -3.44, "Al": 1.37, "Si": -0.39}, "charges_of_unlike_sites_e": {"Pt1": -3.18, "Pt2": -3.7, "Al1": 1.26, "Al2": 1.64, "Al3": 1.21}, "mean_basin_volumes_Å3": {"Sc": 11.3, "Pt": 31.6, "Al": 10.0, "Si": 18.2}}, "structure": {"cell": {"a": 9.725, "b": 4.168, "c": 6.617, "beta": 90.9}, "sites": [["Sc", "2a", 0, 0, 0], ["Sc", "2a", 0.1527, 0, 0.5117], ["Pt", "2a", 0.282, 0, 0.99], ["Pt", "2a", 0.8687, 0, 0.5124], ["Al", "2a", 0.4349, 0, 0.3003], ["Al", "2a", 0.4494, 0, 0.7019], ["Al", "2a", 0.714, 0, 0.2009], ["Si", "2a", 0.71, 0, 0.8012]], "relaxed_in": "r²SCAN", "starting_structure": "a calculated one from the Open Quantum Materials Database"}, "ground_state": {"method": "r²SCAN", "program": "our DFT code", "energy_above_hull_meV_per_atom": 36, "magnetic_order": "none"}, "run_times": {"this_property": ["Our DFT code, r²SCAN single point with Bader charges (8 atoms, 750 k-points): 20 s on 16 vCPUs (AMD EPYC)."]}}